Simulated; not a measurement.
{"formula": "Ag3MnF7", "space_group": "Cm", "property": "dielectric response", "method": {"name": "PBEsol+U (U = 3.9 eV on Mn) perturbation theory, at 0 K", "program": "dft", "known_error": "In our tests of PBEsol on magnetic insulators, nearly all with a U, the electronic permittivity was typically 17% above the measured one (17 crystals, whose mean errors ran from 5 to 40%), and the static one typically 15% off, mostly too high, and at worst by about 43% (19, many measured at room temperature), but no tested crystal had a moment on a 4d or 5d metal."}, "notes": ["The remaining notes are on the crystal's structure and ground state.", "In our tests on five chlorides and bromides, the gap in r²SCAN with a U was up to 1.5 eV too narrow. We have tested no fluoride, whose gap may be several eV too narrow.", "r²SCAN+U can choose the wrong magnetic order, or give one to a crystal that really has none."], "caution": "The crystal's structure or ground state is in some doubt; see the notes after the results.", "values": {"static_permittivity": null, "electronic_permittivity": null, "ionic_permittivity": null, "refractive_index": null, "principal_refractive_indices": null, "birefringence": null, "reflectance_below_the_gap": null, "electronic_polarisability_Å3_per_formula_unit": null, "static_permittivity_tensor": null, "electronic_permittivity_tensor": null, "born_charges_e": null, "infrared_active_frequencies_cm-1": null, "permittivity_that_each_adds": null, "other_optical_frequencies_cm-1": null, "highest_polar_longitudinal_frequency_cm-1": null}, "structure": {"cell": {"a": 8.145, "b": 7.432, "c": 6.076, "beta": 124.07}, "sites": [["Ag", "2a", 0, 0, 0], ["Ag", "4b", 0.0146, 0.2606, 0.5366], ["Mn", "2a", 0.5088, 0, 0.0379], ["F", "2a", 0.3348, 0, 0.1922], ["F", "2a", 0.6451, 0, 0.8061], ["F", "2a", 0.9819, 0, 0.3815], ["F", "4b", 0.1594, 0.3186, 0.2767], ["F", "4b", 0.3575, 0.1841, 0.7971]], "relaxed_in": "r²SCAN+U (U = 1.7 eV on Mn)", "starting_structure": "a calculated one from the Alexandria database"}, "ground_state": {"method": "r²SCAN+U", "program": "dft", "energy_above_hull_meV_per_atom": 55, "magnetic_order": "antiferromagnetic"}, "notes_on_the_results": {"notes": ["No permittivity is given. In r²SCAN+U the gap is under 0.3 eV, so the crystal was relaxed again in PBEsol+U, with a U of 3.9 eV on Mn. These results are for that crystal, and the structure that is given is the one from which it began. The new cell is the same size, and its gap on the k-mesh is 0.05 eV. In PBEsol+U the crystal has no gap, so it screens a steady field completely.", "The remaining notes are on the crystal's structure and ground state.", "Another structure of this formula, one from Alexandria in space group Cm too but with its atoms arranged differently, lies 32 meV per atom below the crystal."]}, "run_times": {"this_property": ["PBEsol+U single point, 4 runs (22 atoms, spin-polarised): from 11 s (16 k-points, light settings) to 29 s (36 k-points) on 4 vCPUs (AMD EPYC), summing to 77 s.", "PBEsol+U single point (22 atoms, 300 k-points, spin-polarised): 56 s on 16 vCPUs (AMD EPYC).", "PBEsol+U search for the lowest filling of the orbitals, 2 runs (22 atoms, 8 k-points, spin-polarised, light settings): 20 to 25 s each on 4 vCPUs (AMD EPYC).", "PBEsol+U relaxation, 2 runs (22 atoms, spin-polarised): 29 s (128 k-points, 2 steps) and 32 s (60 k-points, 8 steps) on 16 vCPUs (AMD EPYC).", "PBEsol+U single point with band energies (22 atoms, 300 k-points, bands at 225 k-points, spin-polarised): 1.8 min on 16 vCPUs (AMD EPYC).", "Together these used 68 vCPU-minutes."]}}